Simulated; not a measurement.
{"formula": "Fe3Rh4Ga", "space_group": "P4/mmm", "property": "magnetocrystalline anisotropy and orbital moments", "method": {"name": "r²SCAN with spin–orbit coupling, in the projected form, by second variation, summed by tetrahedra", "program": "dft", "known_error": "On 20 ferromagnetic metals in our tests, given their measured structures and orders, it had the measured easy direction for 16 and the anisotropy constant within a factor of two for 10, but another order can reverse its sign. r²SCAN has no unique form for spins that can tilt. On 60 random magnets with small cells, in the DFT code but with smearing, older PAW data and coarser k-meshes, the spin–orbit part in its multicollinear form, which we trust less, differed from the projected form's by a median of 21%, and had the other sign for 6. In the projected form, second variation came within 10% of self-consistent runs for 56 of the 58 of those that had both."}, "notes": ["The anisotropy is for 0 K, and includes the dipolar energy. We haven't tested the orbital moments against measurements.", "An element's sites are numbered as they come in the structure.", "The remaining notes are on the crystal's structure and ground state.", "r²SCAN puts the magnetic metals Cr, Fe and Co too low in energy beside many of their compounds, so one that has been made can seem unstable, most of all where that element is among its competing phases.", "r²SCAN can give a metal moments that are too large, or that the real one lacks, and can choose the wrong order."], "caution": "The crystal's structure or ground state is in some doubt; see the notes after the results.", "values": {"anisotropy_constant_MJ_per_m3": -0.18, "anisotropy_energy_meV_per_magnetic_atom": -0.039, "easy_plane_at_right_angles_to": "c", "direction_is_clear_of_the_k_point_error": true, "field_that_turns_it_out_of_the_plane_T": 0.31, "spin_magnetisation_T": 1.45, "orbital_moments_μB": {"spins along c": {"Fe1": 0.065, "Fe2": 0.075, "Fe3": 0.058, "Rh": 0.047}, "spins along a": {"Fe1": 0.068, "Fe2": 0.065, "Fe3": 0.058, "Rh": 0.047}}}, "structure": {"cell": {"a": 4.231, "c": 5.983}, "sites": [["Fe", "1a", 0, 0, 0], ["Fe", "1b", 0, 0, 0.5], ["Fe", "1c", 0.5, 0.5, 0], ["Rh", "4i", 0, 0.5, 0.2502], ["Ga", "1d", 0.5, 0.5, 0.5]], "relaxed_in": "r²SCAN", "starting_structure": "a calculated one from the Alexandria database"}, "ground_state": {"method": "r²SCAN", "program": "dft", "energy_above_hull_meV_per_atom": 1, "magnetic_order": "ferromagnetic"}, "notes_on_the_results": {"notes": ["Spin–orbit coupling is added to the collinear state by second variation. In r²SCAN the spin moments within atomic spheres are Fe1 3.41, Fe2 3.38, Fe3 3.43, Rh 0.87 μB. The magnetic atoms are taken to be those of Fe1, Fe2 and Fe3.", "The spins lie in the plane at right angles to c. Along c they cost 0.0393 meV per magnetic atom more, so K = −0.177 MJ/m³, to within about 0.043 from the k-points and how they are summed.", "In meV per magnetic atom, the energy along a less that along c is made of −0.0204 from spin–orbit coupling in second variation with smearing, −0.0131 from removing the smearing and −0.0058 from the dipolar fields between the atoms (without a sample's shape). Half the change in each element's spin–orbit energy is Fe +0.0345, Rh −0.0531, Ga −0.0015. That splits what two elements cause together equally between them, and would add up to the first part if second order were exact. The shares leave out what removing the smearing adds, so they are at best a rough guide to which element causes the anisotropy.", "Orbital moments are means over a site's atoms, projected on orthogonalised (Löwdin) atomic orbitals, in second variation, and positive where parallel to the atom's spin.", "As a magnet it has no easy axis, and so no magnetic hardness.", "The dipolar part is summed over the spin density of the run without spin–orbit coupling. It leaves out each atom's field on itself, taking an atom to be all the points that lie nearest to it. With touching spheres as the atoms, it would be −0.0060 meV per magnetic atom, in place of −0.0058.", "In its projected form, r²SCAN sees the spin density only along the direction that is being tested, so a tilt of the spins away from that direction has no exchange field.", "The finest k-mesh has 4,536 points. The directions' energies are summed on it by tetrahedra, which have no smearing but converge more slowly with the k-mesh. The density, the spin and orbital moments and the elements' shares have a Gaussian smearing of 0.1 eV. The PAW data and the cutoff, of 561 eV, are the defaults of the DFT code.", "The remaining notes are on the crystal's structure and ground state.", "The ground state leaves out spin–orbit coupling, which is strong on Rh, and can change or remove the moments, and with them the order and any gap."]}, "run_times": {"this_property": ["r²SCAN single point (8 atoms, 567 k-points, spin-polarised): 37 s on 4 vCPUs (Intel Xeon).", "NumPy and SciPy, dipolar sum over the spin density: 4 s on 4 vCPUs (Intel Xeon).", "r²SCAN single point with force-theorem magnetic anisotropy, continued from the converged state (8 atoms, 567 k-points, 4,536-point k-mesh for the non-self-consistent bands, spin-polarised): 7.1 min on 4 vCPUs (Intel Xeon).", "Together these used 31 vCPU-minutes."]}}